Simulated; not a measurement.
{"formula": "HgCo(SCN)4", "space_group": "I-4", "property": "magnetic ground state among collinear orders", "method": {"name": "r²SCAN", "program": "dft", "known_error": "On insulators without a U in our tests, it told rightly whether a magnet has a net moment or is an antiferromagnet in 124 of 135, missed measured ordered moments by 0.4 μB on average, and gave an order to 9 of 22 that really have none. Its competing phases and elements may have used any of our builds. Put on one zero, their energies agreed within 0.13 meV per atom in nine of ten, but about one magnetic run in fifty ended in another state."}, "notes": ["The moments are spins alone, and a site's is that within a sphere whose radius is about 0.4 of its atom's shortest bond.", "The values with spin–orbit coupling rest on a further run, with no atom moved and the spins started along c. All the others leave it out."], "caution": "Some of these results are doubtful; see the notes after them.", "values": {"magnetic_order": "ferromagnetic", "kind_of_order_is_decided_in_this_method": false, "net_moment_μB_per_formula_unit": 3.0, "magnetisation_T": 0.12, "site_moments_μB": {"Co": 2.4}, "with_spin_orbit": {"sizes_of_spin_moments_μB": {"Co": 2.4}, "net_spin_moment_μB_per_formula_unit": 3.0}, "without_it_on_the_same_k_points": {"sizes_of_spin_moments_μB": {"Co": 2.4}, "net_spin_moment_μB_per_formula_unit": 3.0}, "list_of_orders": [{"order": "spins opposed in all of the Co–Co pairs at 4.59 Å and half at 8.18 Å", "energy_meV_per_magnetic_atom": -0.2}, {"order": "parallel spins", "energy_meV_per_magnetic_atom": 0}, {"order": "spins opposed in none of the Co–Co pairs at 4.59 Å and all at 8.18 Å", "energy_meV_per_magnetic_atom": 0.2}, {"order": "spins opposed in none of the Co–Co pairs at 4.59 Å and half at 8.18 Å", "energy_meV_per_magnetic_atom": 0.2}]}, "structure": {"cell": {"a": 11.1, "c": 4.589}, "sites": [["Hg", "2a", 0, 0, 0], ["Co", "2c", 0, 0.5, 0.25], ["C", "8g", 0.0742, 0.2777, 0.8883], ["N", "8g", 0.0451, 0.3632, 0.0183], ["S", "8g", 0.1179, 0.16, 0.7018]], "relaxed_in": "r²SCAN", "starting_structure": "a calculated one from the Materials Project"}, "ground_state": {"method": "r²SCAN", "program": "dft", "energy_above_hull_meV_per_atom": 293}, "notes_on_the_results": {"notes": ["By their coarse meshes of k-points, the list's energies can be several meV off.", "The lowest orders that were compared lie within 1 meV per magnetic atom of each other, so in this method the crystal would order only below about 10 K, if at all, unless other pairs of spins couple more strongly.", "The magnetic order is undecided, since the lowest states are too close to rank with confidence. One of them has opposed spins and no net moment, and the values are for another.", "No state is clearly lower than this one, of those found from five collinear starts. The list's distances and energies, per Co, are from rougher runs with fewer k-points, on the structure relaxed from parallel spins. With the full k-points, and relaxed only where that promised a gain, the best other state lies 0.1 meV per Co lower. That is so slight that parallel spins are shown by convention. The gap depends on the order: in r²SCAN and on the same k-points, another state, with opposed spins and no net moment, has a gap that is 0.13 eV wider. The list leaves out the state without moments, which lies at +2804.", "Without a U, the gap in r²SCAN of a compound with moments on an open d shell can be several times too narrow."]}}